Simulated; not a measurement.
{"formula": "GeNTe", "space_group": "C2/m", "property": "phonon spectrum", "method": {"name": "harmonic phonons by finite displacements in r²SCAN+rVV10", "program": "Our DFT code for the forces and phonopy 4.13 for the interpolation, with our own scripts for the force constants and sums", "known_error": "In our tests of r²SCAN, 11 of 136 crystals with a measured structure had an imaginary mode, and in 7 crystals whose lowest mode was at 20i to 73i cm⁻¹, VASP's lay within 9 cm⁻¹ of it."}, "notes": ["The force constants are from frozen waves at 6 distinct wavevectors, on a superlattice that is at least 8 Å across.", "The LO–TO splitting is from Born charges and ε∞ found by perturbation theory in our DFT code with r²SCAN.", "The zone's boundary is listed only where a wave doubles the cell.", "The dispersion's lines are in the reciprocal axes of the conventional cell, and run from Γ up to the wave that doubles the primitive cell. A point with * is interpolated, which is least sure for the lowest branches, and can make a real mode imaginary. At ζ = 0 the longitudinal modes have their shift for that direction. On a superlattice under 10 Å across, a low mode with * can be off by half or more, as one was in our test of HfVGe.", "A negative frequency is an imaginary one.", "Wavevectors q are in the reciprocal axes of the conventional cell.", "The values leave out spin–orbit coupling."], "caution": "Some of these results are doubtful; see the notes after them.", "values": {"has_imaginary_modes": true, "most_imaginary_frequency_cm-1": -87, "most_imaginary_at": "Γ", "highest_frequency_cm-1": 2375, "optical_frequencies_at_gamma_cm-1": [-87, -84, 23, 50, 52, 53, 63, 83, 85, 86, 96, 111, 176, 201, 2374], "frequencies_at_zone_boundary_cm-1": {"q = (0, 0, 1/2)": [-87, -84, 5, 13, 22, 22, 46, 52, 53, 63, 84, 86, 86, 95, 110, 177, 202, 2374], "q = (1, 0, 0)": [-34, -24, -19, 40, 51, 56, 62, 67, 69, 74, 77, 80, 80, 98, 107, 184, 186, 2375], "q = (1, 0, 1/2)": [-29, -26, -24, 40, 49, 60, 64, 67, 70, 74, 76, 80, 81, 97, 107, 185, 186, 2375], "q = (1/2, 1/2, 0)": [32, 45, 45, 56, 59, 92, 92, 97, 107, 107, 108, 111, 112, 136, 137, 192, 193, 2375], "q = (1/2, 1/2, 1/2)": [32, 41, 43, 57, 64, 92, 92, 97, 107, 107, 107, 111, 112, 136, 136, 192, 193, 2375]}, "dispersion_cm-1": {"(ζ, 0, 0)": {"ζ = 0": [-87, 0, 0, 0, 23, 49, 52, 53, 63, 83, 85, 86, 96, 111, 125, 176, 201, 2374], "ζ = 1/4*": [-80, -19, 16, 17, 39, 51, 54, 61, 73, 77, 84, 97, 110, 162, 171, 181, 200, 2375], "ζ = 1/2*": [-65, -16, 19, 36, 46, 53, 60, 61, 71, 81, 84, 98, 108, 149, 163, 184, 195, 2375], "ζ = 3/4*": [-45, -24, 45, 46, 50, 54, 57, 63, 71, 78, 79, 97, 102, 108, 111, 185, 187, 2375], "ζ = 1": [-34, -27, -19, 40, 51, 56, 62, 67, 69, 74, 77, 80, 80, 98, 107, 184, 186, 2375]}, "(0, ζ, 0)": {"ζ = 0": [-84, 0, 0, 0, 23, 50, 52, 53, 63, 83, 85, 86, 96, 111, 123, 176, 201, 2374], "ζ = 1/4*": [-51, 17, 23, 27, 49, 51, 61, 75, 79, 86, 90, 97, 111, 169, 172, 183, 201, 2375], "ζ = 1/2*": [26, 35, 36, 42, 56, 67, 69, 80, 82, 97, 99, 109, 110, 165, 166, 188, 197, 2375], "ζ = 3/4*": [-13, 25, 39, 51, 54, 63, 76, 77, 78, 82, 91, 98, 106, 108, 121, 185, 189, 2375], "ζ = 1": [-34, -24, -19, 40, 51, 56, 62, 67, 69, 74, 77, 80, 80, 98, 107, 184, 186, 2375]}, "(0, 0, ζ)": {"ζ = 0": [-87, -84, 0, 0, 0, 23, 50, 52, 53, 63, 83, 85, 86, 96, 111, 176, 203, 2374], "ζ = 1/8*": [-87, -84, 2, 5, 9, 23, 49, 52, 53, 63, 83, 85, 86, 96, 111, 176, 203, 2374], "ζ = 1/4*": [-87, -84, 4, 9, 16, 23, 48, 52, 53, 63, 84, 86, 86, 96, 111, 176, 203, 2374], "ζ = 3/8*": [-87, -84, 5, 12, 21, 22, 47, 52, 53, 63, 84, 86, 86, 95, 110, 177, 202, 2374], "ζ = 1/2": [-87, -84, 5, 13, 22, 22, 46, 52, 53, 63, 84, 86, 86, 95, 110, 177, 202, 2374]}}, "density_of_states": {"bin_width_cm-1": 200, "percent_of_modes": [90, 1, 0, 0, 0, 0, 0, 0, 0, 0, 0, 6], "percent_imaginary": 4.0}, "mean_frequency_cm-1": null, "zero_point_energy_meV_per_atom": null, "vibrational_entropy_J_per_K_mol_atoms": null, "isochoric_heat_capacity_J_per_K_mol_atoms": null}, "structure": {"cell": {"a": 5.959, "b": 5.957, "c": 9.375, "beta": 102.46}, "sites": [["Ge", "4i", 0.2071, 0, 0.3731], ["N", "4i", 0.0927, 0, 0.0229], ["Te", "4i", 0.3069, 0, 0.6674]], "relaxed_in": "r²SCAN+rVV10", "starting_structure": "a calculated one from the Alexandria database"}, "ground_state": {"method": "r²SCAN+rVV10", "program": "our DFT code", "energy_above_hull_meV_per_atom": 170, "magnetic_order": "none"}, "notes_on_the_results": {"notes": ["There are imaginary modes at 4 of the 6 wavevectors that were calculated. The lowest calculated mode is 87i cm⁻¹ at Γ. It has 64% of its kinetic energy on Ge and 35% on Te, and moves the atoms mostly along b. Ge moves furthest. So the crystal would distort at 0 K, unless zero-point motion prevents it. Heat can make such a structure stable, which harmonic phonons can't show.", "The optical frequencies at Γ are without the shift of the longitudinal modes, which takes none above the highest.", "The sums over the modes don't count as values, since they need every mode to be real. With every imaginary mode, which is 4.0% of all, taken as a real one of the same size, the sums over the zone give a mean frequency of 218 cm⁻¹, a zero-point energy of 40.5 meV per atom, and at 298 K an entropy of 47.5 and a heat capacity of 23.1 J/(K·mol of atoms). The lowest gap in the spectrum runs from 203 to 2374 cm⁻¹.", "The remaining notes are on the crystal's structure and ground state.", "In r²SCAN+rVV10, a gap as narrow as this crystal's is often half the real one, or less."]}, "run_times": {"this_property": ["Our DFT code, r²SCAN+rVV10 single point (6 atoms, 384 k-points): 19 s on 4 vCPUs (AMD EPYC).", "Our DFT code, r²SCAN+rVV10 single point, 48 runs: from 9 s (6 atoms, 384 k-points) to 23 s (12 atoms, 192 k-points) on 16 vCPUs, summing to 14 min.", "Our DFT code, r²SCAN DFPT permittivity and Born charges with their ground state (6 atoms, 243 k-points, 2,916-point k-mesh for the density and further k-points of its own for the field's response): 3.1 min on 16 vCPUs (AMD EPYC).", "phonopy, phonon spectrum and thermal properties from given force constants (6 atoms): 2 s on 4 vCPUs (AMD EPYC).", "phonopy, phonon density of states from given force constants (6 atoms): 2 s on 4 vCPUs (AMD EPYC).", "phonopy, phonon dispersion from given force constants (6 atoms): 2 s on 4 vCPUs (AMD EPYC).", "Together these used 4.6 vCPU-hours."]}}